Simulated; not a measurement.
{"material": "amorphous SiO₂/largely crystalline HfO₂ with an oxide layer of 75% Sn and 25% Mg", "family": "dipole layers between amorphous silica and largely crystalline hafnia", "design": {"dopant": "Sn", "codopant": "Mg", "share": 25}, "added_cations_1e14_per_cm2": {"Mg": 1.81, "Sn": 5.44}, "method": "Learned potentials made this structure. NEP89 quenched the two films, and PET-MAD relaxed them, and then, with every mass set to 25 u, melted the middle of the stack at 5000 K, held it at 3200 K for 4.5 ps, cooled it to 1400 K in 9 ps and then to 100 K, and relaxed it. r²SCAN at 500 eV (PAW, Γ point, dipole correction) then relaxed it for up to 12 steps, towards 0.12 eV/Å. Atoms tagged 0 stayed where the potentials put them, and those tagged 2 moved as one body. The undoped stacks' and crystalline oxides' values were calculated beforehand in the DFT code, with the same PAW files. A threshold shift is the vacuum step of a blank, which is the same stack with a layer of HfO₂, less this stack's.", "check_against_measurements": "This method missed its check: for six elements, differences between mean shifts were 0.32 V off, where 0.25 was allowed and predicting no change gives 0.44. That supports a large change's direction, and not its size. The other quantities are unchecked. No measured shift was compared for Sn.", "limits": "There is no silicon channel, gate metal or fixed charge, and the layer was put at the interface by hand. The potentials have no explicit long-range electrostatics. PET-MAD's energies favour large dipoles more than r²SCAN's do, so it probably exaggerates differences between layers. The slab's free faces can set its gap. The melt's height is fixed by an assumed volume for each oxide, which the added thickness mostly repeats.", "note": "This is one small glass. Its step scatters from glass to glass by 0.6 to 1.2 V, depending on the layer, so only the mean of many is a prediction. A state's shares are as the DFT code divides it among the atoms, and another division would give other shares.", "zero_of_the_shifts": "The blank only adds HfO₂ to HfO₂, which should shift nothing, yet its vacuum step lies 0.26 ± 0.05 V from that of the stack with no layer, for an unknown cause. So the zero of these shifts is unsure by about that much, and those from the blank were mostly more negative than the measured ones. This layer's mean shift is negative from the blank and positive from the stack with no layer, so the calculation doesn't show which way it moves a threshold.", "threshold_shift_of_all_cells_V": {"mean": -0.098, "standard_error": 0.077, "cells": 116, "mean_from_the_stack_with_no_layer": 0.179}, "r2SCAN": {"vacuum_step_hafnia_less_silica_eV": -2.025, "slab_gap_eV": 2.564, "highest_filled_state_shares": {"O": 0.96, "Si": 0.04, "Hf": 0.0, "Mg": 0.0, "Sn": 0.0}, "lowest_empty_state_shares": {"O": 0.58, "Si": 0.01, "Hf": 0.06, "Mg": 0.01, "Sn": 0.34}, "threshold_shift_V": 0.656, "largest_force_left_eV_per_angstrom": 0.061, "dopants": {"Mg": {"effective_coordination_number": 3.87, "oxygen_bond_angstrom": 1.978, "share_of_its_oxygens_on_Si": 0.5, "share_of_its_oxygens_on_Hf": 0.25}, "Sn": {"effective_coordination_number": 4.68, "oxygen_bond_angstrom": 2.02, "share_of_its_oxygens_on_Si": 0.29, "share_of_its_oxygens_on_Hf": 0.58}}, "Si_O_Si_bridges": 43, "oxygens_on_one_Si": 11, "O_O_bonds": 0}, "structure_from_the_learned_potentials": {"cell_angstrom": [10.5, 10.5, 29.0], "elements": "O O Si O O O O Si Si O O Si O O O Si O O Si Si Si O O Si O O O Si O O Si Si O O O O O Si Si O O O Si Si O O Si O O Si O O O O O O O O O Si O Si Si O O O O Si Si O O Si Hf O O O Hf Hf O O O Hf O Hf O Hf Hf O O Hf Hf O O O O Hf O O O O Hf Hf O Hf Hf O O O O O O O O O Hf Hf Hf Hf O O O O O Hf O O Hf O O O O Hf O O O Hf Hf O O O Hf O O O Mg Sn O Mg O O Sn O O Sn O O Sn O Sn O O O O Sn O O", "tags": "1000101110101100011011011111001100111011010100010001010111100101000010001122121211112122222221222112121221121122111212221221111111121222112212211111111111111111111111", "positions_angstrom": [[8.011, 4.958, 11.179], [0.514, 7.755, 8.001], [7.578, 5.099, 6.039], [5.448, 2.96, 7.394], [9.663, 1.449, 11.185], [6.96, 9.418, 5.822], [1.56, 7.872, 11.547], [6.3, 2.958, 13.545], [2.656, 0.538, 9.513], [1.35, 4.02, 5.455], [1.566, 10.406, 12.576], [0.034, 3.964, 6.439], [1.474, 1.635, 9.981], [2.771, 1.334, 14.06], [3.249, 5.728, 5.685], [6.077, 6.374, 8.293], [7.47, 6.648, 5.466], [9.847, 6.235, 9.736], [0.456, 2.43, 11.004], [3.808, 7.034, 6.449], [4.992, 2.512, 11.013], [3.569, 2.283, 16.433], [5.039, 7.69, 5.62], [9.409, 0.233, 10.138], [2.257, 5.322, 11.927], [7.946, 10.122, 10.352], [5.88, 1.253, 10.487], [5.482, 7.558, 10.826], [6.71, 7.757, 7.726], [0.316, 5.029, 7.631], [6.476, 10.439, 9.76], [3.203, 0.463, 12.431], [4.504, 6.445, 7.823], [2.979, 3.756, 7.526], [7.272, 9.19, 14.055], [3.225, 10.341, 10.839], [9.954, 5.61, 12.431], [4.164, 3.02, 8.35], [9.583, 5.118, 10.868], [0.086, 9.654, 10.389], [4.05, 3.232, 5.202], [1.964, 6.199, 9.475], [5.555, 2.891, 5.787], [0.676, 9.178, 11.836], [9.461, 0.794, 8.633], [3.743, 1.508, 8.759], [9.966, 0.881, 7.104], [5.69, 9.052, 10.21], [0.534, 10.145, 6.791], [2.902, 4.169, 5.935], [2.411, 9.718, 8.53], [6.166, 6.435, 9.886], [6.595, 4.036, 5.275], [3.761, 1.953, 11.907], [0.008, 2.388, 6.827], [2.537, 3.927, 18.347], [4.311, 9.961, 13.112], [5.826, 3.407, 12.067], [3.943, 7.188, 11.011], [0.559, 6.25, 8.642], [9.084, 4.483, 5.874], [3.439, 2.615, 14.834], [1.488, 8.949, 7.445], [4.589, 3.577, 9.821], [8.576, 0.774, 6.294], [6.12, 1.372, 5.612], [6.996, 5.216, 7.575], [7.029, 0.372, 6.548], [2.418, 6.618, 11.0], [2.605, 8.134, 6.559], [6.599, 0.377, 8.173], [6.583, 7.89, 6.102], [2.137, 1.888, 18.045], [10.483, 5.411, 19.67], [6.512, 5.55, 23.789], [1.593, 0.302, 21.983], [4.169, 3.967, 19.645], [2.704, 9.049, 22.265], [1.038, 0.156, 18.709], [9.37, 3.8, 21.785], [2.667, 3.996, 14.581], [7.788, 5.764, 12.974], [1.418, 6.662, 14.317], [9.129, 3.884, 19.549], [4.07, 2.052, 23.754], [7.184, 9.392, 18.223], [0.118, 0.299, 23.371], [4.123, 0.303, 21.789], [9.319, 2.052, 23.745], [2.707, 2.052, 22.274], [7.954, 5.549, 22.262], [9.317, 5.555, 23.741], [6.514, 9.045, 23.79], [3.204, 1.957, 20.063], [1.261, 2.05, 23.798], [5.369, 0.296, 23.374], [4.121, 3.799, 21.79], [9.594, 1.022, 14.924], [8.288, 9.027, 20.108], [6.84, 3.798, 21.983], [1.546, 5.687, 18.496], [5.367, 7.297, 23.368], [0.748, 2.169, 16.661], [5.368, 3.798, 23.375], [7.956, 2.049, 22.267], [8.053, 5.515, 20.177], [0.369, 7.776, 18.793], [1.59, 3.8, 21.984], [5.27, 5.616, 19.586], [8.969, 4.385, 17.467], [9.368, 7.299, 21.778], [6.84, 0.298, 21.98], [2.788, 5.696, 20.179], [5.421, 3.082, 18.426], [5.54, 1.633, 17.162], [0.115, 3.8, 23.373], [4.184, 7.231, 19.592], [2.704, 5.552, 22.268], [1.26, 5.552, 23.792], [9.372, 0.304, 21.783], [4.444, 7.464, 15.078], [4.118, 7.297, 21.784], [6.513, 2.046, 23.794], [4.382, 0.023, 19.711], [8.274, 2.08, 20.11], [9.069, 10.351, 18.006], [9.765, 0.737, 19.705], [3.112, 9.007, 20.172], [0.173, 2.488, 19.313], [3.1, 6.911, 17.768], [6.479, 10.141, 16.462], [0.115, 7.299, 23.365], [6.217, 0.583, 18.882], [1.587, 7.3, 21.973], [4.07, 9.048, 23.74], [7.954, 9.049, 22.26], [9.515, 2.828, 16.042], [7.456, 2.043, 16.282], [6.838, 7.299, 21.972], [1.262, 9.047, 23.79], [9.182, 7.172, 19.727], [9.319, 9.05, 23.735], [4.069, 5.552, 23.745], [1.886, 9.123, 16.15], [0.752, 1.213, 13.838], [7.708, 0.411, 14.942], [10.421, 3.824, 10.363], [10.2, 7.736, 14.249], [5.068, 2.717, 14.591], [3.758, 0.516, 17.945], [1.161, 4.718, 13.477], [7.109, 1.581, 13.468], [8.084, 7.354, 17.978], [0.364, 9.26, 17.415], [6.194, 7.295, 12.357], [5.5, 8.684, 19.138], [2.589, 7.319, 15.79], [0.677, 5.98, 16.739], [9.191, 6.331, 16.571], [10.178, 4.005, 14.7], [7.14, 4.276, 14.017], [10.0, 8.943, 12.865], [0.907, 2.786, 12.528], [5.442, 8.597, 13.85], [8.644, 6.468, 14.662], [9.727, 8.306, 16.089]]}, "structure_after_r2SCAN": {"cell_angstrom": [10.5, 10.5, 29.0], "elements": "O O Si O O O O Si Si O O Si O O O Si O O Si Si Si O O Si O O O Si O O Si Si O O O O O Si Si O O O Si Si O O Si O O Si O O O O O O O O O Si O Si Si O O O O Si Si O O Si Hf O O O Hf Hf O O O Hf O Hf O Hf Hf O O Hf Hf O O O O Hf O O O O Hf Hf O Hf Hf O O O O O O O O O Hf Hf Hf Hf O O O O O Hf O O Hf O O O O Hf O O O Hf Hf O O O Hf O O O Mg Sn O Mg O O Sn O O Sn O O Sn O Sn O O O O Sn O O", "tags": "1000101110101100011011011111001100111011010100010001010111100101000010001122121211112122222221222112121221121122111212221221111111121222112212211111111111111111111111", "positions_angstrom": [[8.042, 4.895, 11.172], [0.514, 7.755, 8.001], [7.578, 5.099, 6.039], [5.448, 2.96, 7.394], [9.711, 1.414, 11.188], [6.96, 9.418, 5.822], [1.57, 7.823, 11.496], [6.383, 2.886, 13.502], [2.682, 0.52, 9.502], [1.35, 4.02, 5.455], [1.635, 10.346, 12.522], [0.034, 3.964, 6.439], [1.496, 1.605, 9.96], [2.822, 1.278, 14.016], [3.249, 5.728, 5.685], [6.077, 6.374, 8.293], [7.47, 6.648, 5.466], [9.859, 6.223, 9.745], [0.49, 2.405, 10.974], [3.808, 7.034, 6.449], [5.01, 2.496, 10.994], [3.611, 2.287, 16.353], [5.039, 7.69, 5.62], [9.433, 0.214, 10.128], [2.312, 5.276, 11.841], [7.971, 10.108, 10.353], [5.908, 1.241, 10.486], [5.515, 7.537, 10.808], [6.71, 7.757, 7.726], [0.316, 5.029, 7.631], [6.502, 10.427, 9.755], [3.258, 0.424, 12.39], [4.504, 6.445, 7.823], [2.979, 3.756, 7.526], [7.37, 9.144, 13.944], [3.293, 10.316, 10.802], [9.993, 5.581, 12.409], [4.164, 3.02, 8.35], [9.611, 5.082, 10.854], [0.117, 9.634, 10.343], [4.05, 3.232, 5.202], [1.987, 6.187, 9.427], [5.555, 2.891, 5.787], [0.714, 9.146, 11.78], [9.461, 0.794, 8.633], [3.743, 1.508, 8.759], [9.966, 0.881, 7.104], [5.728, 9.032, 10.204], [0.534, 10.145, 6.791], [2.902, 4.169, 5.935], [2.411, 9.718, 8.53], [6.194, 6.405, 9.882], [6.595, 4.036, 5.275], [3.779, 1.933, 11.881], [0.008, 2.388, 6.827], [2.684, 3.936, 18.263], [4.394, 9.96, 13.084], [5.835, 3.38, 12.069], [3.971, 7.184, 10.981], [0.559, 6.25, 8.642], [9.084, 4.483, 5.874], [3.515, 2.56, 14.75], [1.488, 8.949, 7.445], [4.604, 3.571, 9.819], [8.576, 0.774, 6.294], [6.12, 1.372, 5.612], [6.996, 5.216, 7.575], [7.029, 0.372, 6.548], [2.459, 6.593, 10.942], [2.605, 8.134, 6.559], [6.599, 0.377, 8.173], [6.583, 7.89, 6.102], [2.253, 1.894, 17.97], [10.672, 5.438, 19.566], [6.753, 5.583, 23.669], [1.834, 0.335, 21.863], [4.351, 3.987, 19.508], [2.945, 9.082, 22.145], [1.174, 0.141, 18.607], [9.611, 3.833, 21.665], [2.824, 3.966, 14.44], [7.812, 5.704, 12.954], [1.517, 6.623, 14.22], [9.343, 3.89, 19.458], [4.311, 2.085, 23.634], [7.345, 9.417, 18.069], [0.358, 0.331, 23.25], [4.364, 0.335, 21.669], [9.559, 2.084, 23.625], [2.948, 2.084, 22.154], [8.195, 5.582, 22.142], [9.558, 5.587, 23.621], [6.754, 9.078, 23.67], [3.408, 1.974, 19.959], [1.502, 2.083, 23.677], [5.609, 0.329, 23.254], [4.361, 3.832, 21.67], [9.708, 0.981, 14.845], [8.531, 9.104, 19.969], [7.08, 3.83, 21.862], [1.733, 5.707, 18.4], [5.608, 7.33, 23.248], [0.814, 2.13, 16.622], [5.609, 3.831, 23.255], [8.197, 2.082, 22.147], [8.26, 5.532, 20.064], [0.54, 7.792, 18.654], [1.831, 3.833, 21.864], [5.448, 5.63, 19.41], [9.126, 4.364, 17.385], [9.608, 7.331, 21.658], [7.081, 0.331, 21.86], [2.991, 5.732, 20.064], [5.533, 3.08, 18.245], [5.627, 1.641, 16.978], [0.356, 3.832, 23.253], [4.384, 7.259, 19.455], [2.945, 5.584, 22.148], [1.5, 5.585, 23.671], [9.612, 0.336, 21.663], [4.521, 7.423, 14.965], [4.359, 7.33, 21.664], [6.754, 2.079, 23.674], [4.588, 0.055, 19.586], [8.457, 2.096, 19.992], [9.219, 10.375, 17.821], [9.904, 0.709, 19.576], [3.327, 9.035, 20.054], [0.365, 2.472, 19.255], [3.273, 6.923, 17.648], [6.573, 10.112, 16.316], [0.356, 7.332, 23.245], [6.393, 0.605, 18.712], [1.828, 7.333, 21.853], [4.311, 9.08, 23.62], [8.195, 9.081, 22.14], [9.607, 2.792, 15.961], [7.575, 2.015, 16.156], [7.079, 7.332, 21.852], [1.503, 9.079, 23.67], [9.37, 7.197, 19.604], [9.56, 9.083, 23.615], [4.309, 5.585, 23.625], [2.055, 9.123, 16.056], [0.817, 1.164, 13.746], [7.833, 0.364, 14.815], [10.443, 3.794, 10.338], [10.271, 7.642, 14.102], [5.179, 2.549, 14.582], [3.9, 0.516, 17.842], [1.261, 4.678, 13.405], [7.226, 1.539, 13.356], [8.255, 7.36, 17.87], [0.505, 9.274, 17.27], [6.237, 7.249, 12.326], [5.717, 8.696, 19.042], [2.678, 7.296, 15.687], [0.839, 5.941, 16.649], [9.353, 6.302, 16.484], [10.297, 3.985, 14.648], [7.189, 4.211, 14.005], [10.039, 8.946, 12.816], [0.978, 2.759, 12.483], [5.529, 8.588, 13.79], [8.694, 6.424, 14.619], [9.903, 8.254, 15.961]]}, "run_times": ["melt and quench of 2 cells with the learned potential PET-MAD, 64 runs (166 atoms): 2,126 to 6,181 s each on 4 vCPUs (AMD EPYC, Intel Xeon).", "r²SCAN relaxation, 127 runs (166 atoms): 137 to 1,280 s each on 16 vCPUs (AMD EPYC, Intel Xeon).", "HSE06 single point, 4 runs (166 atoms): 487 to 764 s each on 16 vCPUs (AMD EPYC, Intel Xeon)."]}